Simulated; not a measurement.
{"fragment": "H", "formula": "H", "covered_by": "O*, 20 in the cell, or 13.7 a nm²", "face": "θ-CuAl₂(001)", "about": "Part of a network of reactions for the thermal atomic layer deposition of CuAl2 on itself. The slab was cut from the crystal at rev-vdW-DF2's lattice (a = 6.044, c = 4.870 Å), and is 7.1 Å thick, with its lowest 55% of atoms held and Al outermost. In rev-vdW-DF2 it had the lowest surface energy of 29 endings of 9 low-index faces that aren't polar, each in its smallest cell, at chemical potentials midway between those of the film's equilibria with its two neighbouring solids. In rev-vdW-DF2's tests of this slab with Cl, CO and an adatom, a finer k-mesh than the energies' moved an energy of adsorption by up to 0.07 eV (5.8%), a wider cell (where the site was the same) by 0.02 eV (1.8%), and more held layers by 0.10 eV (8.0%), where the percentages are of those energies' mean size. The film is taken to be this form of the crystal, though it may grow in another, or be amorphous.", "method": "Plane-wave PAW DFT in our DFT code. rev-vdW-DF2 made the structures and vibrations, from starts that learned potentials proposed, and r²SCAN+rVV10, optB88-vdW and RPBE are single points on those structures. optB88-vdW is close kin to rev-vdW-DF2, so their agreement shows little. RPBE has no dispersion, so it binds large fragments too weakly, to the slab and to each other. A star marks what is adsorbed. Energies are electronic, with no zero-point energy unless they say so. PET-MAD ran with D3 dispersion. The slab is Al64Cu24, with its lowest 48 atoms held, in a cell of 1.46 nm² by 25 Å, with a dipole correction. Its k-mesh is 3×3 for structures and 3×3 for energies, which are extrapolated from a Gaussian smearing of 0.2 eV. Each energy had a search for lower electronic states. rev-vdW-DF2's also tested for a magnet, and the other methods have spin only where it found one. In a bond or a structure the slab's atoms are marked (s) and the layer's (l), and z is from the slab's highest atom under the layer alone. Atoms count as bonded within 1.22 times the sum of their covalent radii plus 0.1 Å, and hollows of different stacking aren't told apart. Wavenumbers are with the slab held still, so by the reduced mass the stretch of a bond to one of its atoms is too low, by up to about half where that atom is much the lighter. The layer is held still too, so the stretch of a heavy atom's bond to one of its light atoms can be several times too low. The layer's copies are spectators, and whatever the equation names is added to them. Every structure has that same count, which stay whole on the slab but are arranged anew, and its energy is taken against the layer alone, as its own search arranged it, which needn't be the lowest way. What is added can squeeze the spectators into the rest of a small cell, which can cost more than on a wide face at this coverage. Only a metal atom that is added, bare or in a complex, may bond to spectators, and not if one of its ligands is their like. Any other bond to one counts as another species, and so as another step. Whether such a layer would form, or last at a process's temperature, isn't tested here.", "the_layer_alone_in_rev-vdW-DF2": {"copies_by_their_bonds": {"O to 3 Al": 12, "O to 2 Al and 1 Cu": 6, "O to 2 Al": 2}, "copies_under_a_slab_atom": 3, "it_rebuilds_the_face": "It moves atoms of the slab by up to about 1.8 Å."}, "known_errors": ["Against 9 binding energies of H, O and small molecules on Ru, Rh and Ir, derived from measurements, the mean absolute error was 0.33 eV (29% of the mean size) in rev-vdW-DF2, 0.49 (43%) in r²SCAN+rVV10, 0.33 (29%) in optB88-vdW and 0.29 (25%) in RPBE. In rev-vdW-DF2, all of them were too strong. RPBE's error is mostly that of NH₃ and two alkanes, which it binds too weakly or not at all. In rev-vdW-DF2, 7 differences between them of over 0.2 eV (0.61 on average) were 25% off, and 100% had the right sign. So rev-vdW-DF2 missed our pass mark (0.2 eV and 25%, with differences under 50% off and 85% right in sign). Trends between faces are barely tested. No measured case had a halogen, a precursor or a large ligand, or was on Mo or a compound.", "That check is of clean faces. Among spectators only two values were checked, water's binding among O on Ru and CO's barrier to burning among O on Rh (with 0.44 of a layer, against the measured 0.5), and the mean absolute error was 0.18 eV (20% of the mean size) in rev-vdW-DF2, 0.33 (37%) in r²SCAN+rVV10, 0.18 (21%) in optB88-vdW and 0.27 (30%) in RPBE. These are too few for a pass.", "A lower arrangement may exist. A fragment that is no step's reactant has seldom had such a start.", "Of 161 random states and tops on covered faces, a search twice as long from another seed found one lower by over 0.1 eV for 29 (18%), by 1.12 eV at most, and only a higher one for 25. It found one for 1 of the 2 that had none.", "In 14 random cases with no spin in the narrower cells, VASP's r²SCAN+rVV10 gave the saddles' heights over their two ends within 0.008 eV of this program's on average (1.0% of their mean size), and 0.04 eV at worst."], "search": "The learned potential PET-MAD relaxed 64 starts, and then 32 changes to the lowest. Some were set aside, as it bonded to a spectator (10 starts); two spectators came within bonding distance (7 starts); one of the slab's atoms left its site (1 start). Another learned potential relaxed the lowest again. DFT relaxed 5 of the proposed structures.", "reaction": "0.5 H2(g) → H*", "its_energy_eV": {"covered": {"rev-vdW-DF2": -0.25, "r²SCAN+rVV10": -0.34, "optB88-vdW": -0.28, "RPBE": -0.1, "range": "0.24 eV, 99% of their mean size (0.09 eV without RPBE)", "signs": "agree"}, "clean": {"rev-vdW-DF2": -0.09, "r²SCAN+rVV10": -0.07, "optB88-vdW": -0.14, "RPBE": -0.03}}, "rise_from_the_clean_face_eV": {"rev-vdW-DF2": -0.16, "r²SCAN+rVV10": -0.27, "optB88-vdW": -0.14, "RPBE": -0.07, "range": "0.20 eV, 125% of their mean size (0.13 eV without RPBE)", "signs": "agree"}, "in_rev-vdW-DF2": {"bonded": "H to 1 Al and 1 Cu", "bonded_on_the_clean_face": "H to 1 Al", "bonds_to_the_slab_Å": {"H1–Cu(s)": [1.62], "H1–Al(s)": [1.8]}, "bader_charge_e": -0.58, "work_function_eV": {"the_layer_alone": 4.42, "with_it": 4.41}, "wavenumbers_cm-1": "480 745 1542", "to_the_nearest_spectators_Å": ["H1–O(l) 2.67", "H1–O(l) 2.74", "H1–O(l) 2.87"], "structure_Å": "H1 0.00 0.00 -1.85; Cu(s) -0.18 1.40 -2.65; Al(s) -0.30 -0.42 -0.12; O(l) -0.12 -2.26 -0.44; O(l) 1.08 0.27 0.66; O(l) -1.90 0.09 0.30"}, "notes_on_the_results": {"doubts": ["H*, with the layer, moves an atom of the slab by about 2.19 Å, so it doesn't simply lie on the face as that was cut."]}, "run_times": ["a search for a fragment's layers with the learned potential PET-MAD (120 atoms): 2,505 s on 16 vCPUs (AMD EPYC).", "anneals by molecular dynamics, and relaxations with a learned potential, and not DFT (108 atoms): 103 s on one shared H100.", "relaxations with a learned potential, and not DFT, 2 runs (108 to 109 atoms): 1 to 2 s each on one shared H100.", "rev-vdW-DF2 relaxation of a slab in our DFT code, 10 runs (108 to 109 atoms): 88 to 613 s each on 16 vCPUs (AMD EPYC, Intel Xeon).", "rev-vdW-DF2 single point on a slab in our DFT code, with a search for lower electronic states, 6 runs (108 to 109 atoms): 48 to 312 s each on 16 vCPUs (AMD EPYC).", "a search for a fragment's poses with the learned potential PET-MAD (89 atoms): 40 s on 16 vCPUs (AMD EPYC).", "a search for a fragment's poses among spectators with the learned potential PET-MAD (109 atoms): 957 s on 16 vCPUs (Intel Xeon).", "r²SCAN+rVV10 single point on a slab in our DFT code, with a search for lower electronic states, 3 runs (108 to 109 atoms): 139 to 229 s each on 16 vCPUs (AMD EPYC, Intel Xeon).", "optB88-vdW single point on a slab in our DFT code, with a search for lower electronic states, 3 runs (108 to 109 atoms): 57 to 96 s each on 16 vCPUs (AMD EPYC, Intel Xeon).", "RPBE single point on a slab in our DFT code, with a search for lower electronic states, 3 runs (108 to 109 atoms): 76 to 130 s each on 16 vCPUs (Intel Xeon).", "rev-vdW-DF2 force constants of an adsorbate by finite differences in our DFT code (109 atoms): 209 s on 16 vCPUs (Intel Xeon)."]}